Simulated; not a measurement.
{"formula": "NbCr2", "space_group": "Fd-3m", "property": "the elastic constants, and the bulk, shear and Young's moduli", "method": {"name": "small strains, starting from the crystal as relaxed in revPBE+D3", "program": "our DFT code", "run_in": "revPBE+D3", "as_run": ["Our DFT code strained the relaxed crystal, in revPBE+D3."], "in_general": "The cell is strained slightly along each independent direction, its atoms are relaxed, and the elastic constants are read from the stresses, in the ground state's own method and magnetic order. The moduli are Hill's means for a dense polycrystal at 0 K. They say how a perfect crystal gives at first, and nothing of when it yields or breaks. Our DFT code, VASP or ABINIT gives the forces and stresses, and our own scripts fit the constants to them. Outside our DFT code they also relax the atoms, and they correct VASP's stress for its cutoff."}, "notes": ["Our DFT code strained the relaxed crystal, in revPBE+D3."], "structure": {"origin_choice": 2, "cell": {"a": 6.846}, "sites": [["Nb", "8a", 0.125, 0.125, 0.125], ["Cr", "16d", 0.5, 0.5, 0.5]], "relaxed_in": "revPBE+D3", "starting_structure": "a measured one from the Crystallography Open Database"}, "values": {"bulk_modulus_in_GPa": 248, "shear_modulus_in_GPa": 69, "Young's_modulus_in_GPa": 189}, "notes_on_the_results": {"notes": ["Elastic constants in GPa (atoms relaxed under strains of about 2%): C₁₁ = 329, C₁₂ = 208, C₄₄ = 75.5.", "A polycrystal, by Hill's mean: bulk modulus 248 GPa, shear modulus 69.0 GPa, Young's modulus 189 GPa, Poisson's ratio 0.37."]}, "run_times": {"this_calculation": ["Our DFT code, revPBE+D3 relaxation in a fixed cell for the elastic constants, 2 runs (6 atoms, 14×14×14 k-mesh, 3 steps): 24 to 31 s each on 16 vCPUs (Intel Xeon)."]}}